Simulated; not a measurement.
{"formula": "Ag2AsPSe4", "space_group": "P1", "property": "second-order optical susceptibility", "method": {"name": "r²SCAN perturbation theory to third order, for the electrons at low frequency with the ions held, on the structure from r²SCAN+rVV10", "program": "The DFT code, with our own scripts for the figures over directions", "known_error": "In our tests on 17 crystals with gaps over 1.5 eV in r²SCAN, a main entry was typically 15% from the one measured with infrared light and at worst 3 times it, in NaNO₂, and small entries were far rougher."}, "notes": ["The response has local fields but no excitons, and keeps r²SCAN's own gap, which is about 1.7 eV on its k-mesh, though a mesh can miss the band edges.", "d is half of χ⁽²⁾, in Voigt's notation with x along a and y in the plane of a and b. Symmetry, and Kleinman's at low frequency, gives the entries that aren't listed, and all change sign in the inverted crystal.", "A powder's d is Kurtz and Perry's root mean square over orientations, which ignores phase matching. The largest d is a size, without its sign.", "The remaining notes are on the crystal's structure and ground state.", "r²SCAN+rVV10 puts Cu's and Ag's filled d levels too high, so such a compound's gap is typically 0.6 to 1.1 eV too narrow, and can close."], "structure": {"cell": {"a": 5.795, "b": 5.79, "c": 6.183, "alpha": 90.95, "beta": 91.35, "gamma": 99.41}, "sites": [["Ag", "1a", 0, 0, 0], ["Ag", "1a", -0.0169, 1.0108, 0.4965], ["As", "1a", 0.3582, 0.618, 0.8109], ["P", "1a", 0.5884, 0.3524, 0.3123], ["Se", "1a", 0.2408, 0.4038, 0.1378], ["Se", "1a", 0.3958, 0.2453, 0.6279], ["Se", "1a", 0.6195, 0.9776, 0.2375], ["Se", "1a", 0.9596, 0.6384, 0.7433]], "relaxed_in": "r²SCAN+rVV10", "starting_structure": "a calculated one from the Alexandria database"}, "values": {"powder_d_pm_per_V": 50.5, "largest_d_with_pump_and_harmonic_polarised_alike_pm_per_V": 81.0, "light_polarised_for_that_d": "at θ = 57° from z and φ = 159° from x", "d_pm_per_V": {"d22": 48.9, "d14": 37.1, "d11": 35.5, "d31": -28.9, "d33": 23.6, "d13": 22.3, "d23": 13.1, "d32": -11.2, "d16": 3.2, "d12": -1.97}, "refractive_indices_for_light_polarised": {"at θ = 89° from z and φ = 50° from x": 2.59, "at θ = 29° from z and φ = −42° from x": 2.929, "at θ = 61° from z and φ = 140° from x": 3.008}, "miller_ratio_pm_per_V": 0.14}, "ground_state": {"method": "r²SCAN+rVV10", "program": "dft", "energy_above_hull_meV_per_atom": 87, "magnetic_order": "none"}, "notes_on_the_results": {"notes": ["Miller's ratio is the powder's d over the cube of the mean linear susceptibility. The run bounds its own numerical error at 0.05 pm/V in an entry of d."]}, "run_times": {"this_property": ["r²SCAN DFPT Raman tensors and χ⁽²⁾ with their ground state (8 atoms, 4×4×4 k-mesh, 7×7×7 k-mesh for the density and further k-points of its own for the field's response): 19 min on 16 vCPUs (Intel Xeon)."]}}